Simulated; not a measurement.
{"formula": "NiGaGe", "space_group": "R-3m", "property": "electric field gradients and quadrupole couplings", "method": {"name": "r²SCAN", "program": "our DFT code", "known_error": "In our tests on 74 crystals, 83 quadrupole couplings of various elements lay typically 10% from the measured ones, and within 25% four times in five, though small ones can be far off."}, "notes": ["The gradients are for atoms at rest. Vzz is the tensor's principal value of largest size. A coupling is the size of eQVzz/h, for the isotope's tabulated quadrupole moment Q (Stone, IAEA, INDC(NDS)-0833, 2021).", "The gradient at Ni is less sure than the known error says. In our repeats of gradients over 0.3 × 10²¹ V/m² that passed our other checks, our DFT code's and VASP's sizes differed by over a quarter at 17 of 48 sites of Ni and 12 of 44 of Ir, against 4% of all others."], "caution": "Some of these results are doubtful; see the notes after them.", "values": {"sites": {"Ni": {"Vzz_1e21_V_per_m2": 0.34, "asymmetry": 0.0, "isotope": "61Ni", "quadrupole_coupling_size_MHz": 1.32, "highest_NQR_line_MHz": 0.66}, "Ga": {"Vzz_1e21_V_per_m2": -0.71, "asymmetry": 0.0, "Vzz_axis": "along c (towards a neighbouring Ni)", "isotope": "69Ga", "quadrupole_coupling_size_MHz": 2.95, "highest_NQR_line_MHz": 1.47}, "Ge": {"Vzz_1e21_V_per_m2": 2.4, "asymmetry": 0.0, "isotope": "73Ge", "quadrupole_coupling_size_MHz": 11.4, "highest_NQR_line_MHz": 1.89}}}, "structure": {"cell": {"a": 3.986, "c": 19.444}, "sites": [["Ni", "6c", 0, 0, 0.2466], ["Ga", "6c", 0, 0, 0.3731], ["Ge", "6c", 0, 0, 0.1217]], "relaxed_in": "r²SCAN", "starting_structure": "a calculated one from the Alexandria database"}, "ground_state": {"method": "r²SCAN", "program": "our DFT code", "energy_above_hull_meV_per_atom": 40, "magnetic_order": "none"}, "notes_on_the_results": {"notes": ["At Ga, a coarser mesh of k-points changes the gradient by 5%.", "By Löwdin's projections, Ga's p orbital along the axis of Vzz holds 0.74 electrons, and the two across it 0.72 each on average. These counts move charge from anions to cations, so they compare only between sites with like neighbours, and to about 0.03 electron. In our tests an imbalance of under 0.2 electron followed the gradient poorly.", "At Ni and Ge, a coarser mesh of k-points may change the gradient by up to a quarter, or by 0.04 × 10²¹ V/m² where it is small.", "The remaining notes are on the crystal's structure and ground state.", "Another structure of this formula, one from OQMD in space group F-43m, lies 10 meV per atom below the crystal."]}, "run_times": {"this_property": ["Our DFT code, r²SCAN single point with electric field gradients (6 atoms, 5,324 k-points): 14 s on 16 vCPUs (AMD EPYC).", "Our DFT code, r²SCAN single point with electric field gradients (6 atoms, 2,048 k-points): 25 s on 4 vCPUs (AMD EPYC).", "Our DFT code, r²SCAN single point (6 atoms, 1,323 k-points): 22 s on 4 vCPUs (AMD EPYC).", "Together these used 6.9 vCPU-minutes."]}}